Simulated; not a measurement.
{"formula": "Ho2OsB6", "space_group": "Pbam", "property": "plasma frequency and Fermi velocity", "method": {"name": "r²SCAN", "program": "Our DFT code and BoltzTraP2 26.3.1", "known_error": "In our tests on 28 metals, its plasma frequencies missed the measured ones by 13% in the median and were mostly too high, most of all in the magnets Fe and FeSn, at 1.7 and 2.6 times the measured."}, "notes": ["BoltzTraP2 interpolated the bands from 650 irreducible k-points. The sums over the Fermi surface are at 300 K, without spin–orbit coupling. The plasma frequency is Drude's, unscreened. All electrons are taken to have one mean free path λ, which isn't calculated. Correlations that make electrons heavier are left out.", "The remaining notes are on the crystal's structure and ground state.", "Ho is calculated as trivalent, with its 4f electrons held in the core, so their moment and levels are left out. Its PAW file is pslibrary's, regenerated with an added f projector that was set by agreement with VASP.", "The ground state's values with spin–orbit coupling are our DFT code's without it, plus the changes that VASP finds in r²SCAN, since our DFT code can't add it with our PAW files that hold 4f electrons in the core."], "values": {"plasma_frequency_eV": 1.64, "rms_fermi_velocity_1e5_m_per_s": 3.95, "resistivity_times_mean_free_path_1e-16_ohm_m2": 77.3, "lowest_plasma_frequency_eV": 1.16, "highest_plasma_frequency_eV": 1.87, "resistivity_times_mean_free_path_along_best_axis_1e-16_ohm_m2": 63.5, "resistivity_times_mean_free_path_along_worst_axis_1e-16_ohm_m2": 123}, "structure": {"cell": {"a": 9.107, "b": 11.473, "c": 3.638}, "sites": [["Ho", "4g", 0.056, 0.1265, 0], ["Ho", "4g", 0.1783, 0.4139, 0], ["Os", "4g", 0.1373, 0.6786, 0], ["B", "4h", 0.017, 0.2869, 0.5], ["B", "4h", 0.0535, 0.5671, 0.5], ["B", "4h", 0.1103, 0.9694, 0.5], ["B", "4h", 0.1318, 0.8144, 0.5], ["B", "4h", 0.2094, 0.2331, 0.5], ["B", "4h", 0.2474, 0.5799, 0.5]], "relaxed_in": "r²SCAN", "starting_structure": "a calculated one from the Materials Project"}, "ground_state": {"method": "r²SCAN", "program": "our DFT code", "energy_above_hull_meV_per_atom": 0, "magnetic_order_without_4f_moments": "none"}, "notes_on_the_results": {"notes": ["The plasma frequency is 1.87 eV along b, 1.80 along a and 1.16 along c, with a root mean square of 1.64. On their own k-mesh, these sums have 0.070 states per eV and atom at the Fermi level.", "The resistivity times λ is 63.5 × 10⁻¹⁶ Ω m² along b, 67.1 along a and 123 along c, with a harmonic mean of 77.3."]}, "run_times": {"this_property": ["Our DFT code, r²SCAN single point with band energies, 7 runs (36 atoms, 144 k-points): from 23 s (bands at 46 k-points) to 60 s (bands at 650 k-points) on 16 vCPUs (AMD EPYC), summing to 5.0 min.", "BoltzTraP2, band interpolation and Boltzmann transport, 4 runs (36 atoms, 5 bands): from 3 s (46 irreducible k-points) to 5 s (650 irreducible k-points) on 4 vCPUs (AMD EPYC), summing to 14 s.", "Together these used 80 vCPU-minutes."]}}